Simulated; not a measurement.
{"formula": "HoP5", "space_group": "P2_1/m", "property": "quasiparticle band gap", "method": {"name": "G₀W₀ from r²SCAN, without phonons or spin–orbit coupling", "program": "our DFT code", "known_error": "In our tests on six semiconductors with 4f electrons in the core, G₀W₀ from r²SCAN missed the measured optical gap by up to 0.5 eV, either way."}, "notes": ["The 4f electrons of Ho are held in the core, so this is the gap between the other bands, and any 4f level inside it is missed. There is no harder PAW file with that core, so every run has the usual one for Ho.", "Our DFT code gives the quasiparticle levels, and our own scripts extrapolate them in plane waves and k-points and interpolate them onto a denser mesh of k-points.", "Coordinates of k are in the reciprocal axes of the conventional cell.", "The remaining notes are on the crystal's structure and ground state.", "Ho is calculated as trivalent, with its 4f electrons held in the core, so their moment and levels are left out. Its PAW file is pslibrary's, regenerated with an added f projector that was set by agreement with VASP."], "values": {"band_gap_eV": 0.73, "gap_type": "indirect", "valence_top_at": "zone-boundary point k = (0.5, 0, 0)", "conduction_bottom_at": "zone-boundary point k = (0, 0, 0.5)", "least_direct_gap_eV": 1.35, "least_direct_gap_at": "zone-boundary point k = (0, 0, 0.5)", "numerical_error_eV": 0.05, "quasiparticle_weight_at_valence_top": 0.76, "quasiparticle_weight_at_conduction_bottom": 0.78, "gap_between_the_same_states_in_r²SCAN_eV": 0.32, "gap_between_the_same_states_with_bare_exchange_eV": 5.0}, "structure": {"cell": {"a": 4.945, "b": 9.382, "c": 5.342, "beta": 102.37}, "sites": [["Ho", "2e", 0.0028, 0.25, 0.3474], ["P", "2e", 0.278, 0.25, 0.893], ["P", "4f", 0.2866, 0.5289, 0.4037], ["P", "4f", 0.3842, 0.5924, 0.0445]], "relaxed_in": "r²SCAN", "starting_structure": "a calculated one from the Materials Project"}, "ground_state": {"method": "r²SCAN", "program": "our DFT code", "energy_above_hull_meV_per_atom": 0, "band_gap_eV": 0.31, "magnetic_order_without_4f_moments": "none"}, "notes_on_the_results": {"notes": ["On 72 k-points, with the screening and the empty bands cut off at 100 eV, G₀W₀'s gap is an unconverged 0.67 eV. Extrapolating the mesh, from 32 and 72 points, changes that by 0.00 eV. Extrapolating the basis, by runs with harder PAW files and cutoffs of up to 260 eV on a coarser mesh, and by a remainder that is fitted to higher cutoffs in small cells, changes it by +0.06 eV. The numerical error is about ±0.05 eV, mostly from the basis."]}, "run_times": {"this_property": ["Our DFT code, G₀W₀@r²SCAN quasiparticle energies with their ground state, 3 runs (12 atoms): from 35 s (32 k-points, 586 bands, 100 eV screening cutoff) to 1.7 min (4 k-points, 2,341 bands, 260 eV screening cutoff) on 16 vCPUs (Intel Xeon), summing to 3.5 min.", "Our DFT code, G₀W₀@r²SCAN quasiparticle energies with their ground state, 3 runs (12 atoms, 4 k-points): from 20 s (586 bands, 100 eV screening cutoff) to 76 s (1,201 bands, 165 eV screening cutoff) on 4 vCPUs (Intel Xeon), summing to 2.1 min.", "Our DFT code, r²SCAN single point with band energies (12 atoms, 108 k-points, bands at 31 k-points): 25 s on 4 vCPUs (Intel Xeon).", "Together these used 66 vCPU-minutes."]}}